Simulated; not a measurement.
{"material": "AlN with B on 4.17% of the cation sites, stress-free", "wanted": "its permittivity, stiffness and piezoelectric constants", "series": ["AlN with 2 X on cation sites, in a cell of 48 formula units, stress-free: the element X changes", "AlN with n B on cation sites, in a cell of 48 formula units, stress-free: the number n changes", "Wurtzites with 2 B on cation sites, in a cell of 48 formula units, stress-free: the host changes"], "method": "Plane-wave PAW DFT in our DFT code, at 0 K, in a neutral periodic cell of 48 formula units, Al46B2N48, with a smooth cutoff centred at 570 eV (510 in HSE06). Structures were searched with the learned potential PET-MAD, and relaxed on the forces of r²SCAN+rVV10. The cations are in one fixed quasi-random arrangement. The cell's a and c are relaxed, and it keeps its hexagonal shape. Values in r²SCAN, PBEsol, LDA and HSE06 are each relaxed again in that functional, on its own lattice. Gaps are between the last filled and the first empty level on four k-points that include Γ, after a search for lower electronic states. Optical permittivities and Born charges are by perturbation theory, on k-points that our DFT code refines. The ions' harmonic response, the stiffness and the Berry phases are by finite differences on the k-point (¼, ¼, ¼), and in HSE06 on those four points.", "definitions": "Permittivities are relative and at fixed strain, stiffnesses are at fixed field, and piezoelectric constants are the proper ones. All are those of one domain, with no part from moving walls, hopping defects or a change of phase. Axis 3 is c, from a cation to the anion that it bonds along c, and the tensors are averaged about it. d33f = e33/C33 and e31f = e31 − e33·C13/C33 are a clamped film's, kt² = e33²/(e33² + ε₀·ε33·C33), and the sound speed is the longitudinal one at open circuit. The effective polar frequency is that at which one vibration with all the Born charges' strength would give the ions' part of the permittivity. The shifts are means along axis 3, for a field or a strain along it, and linearity is tested only there. Coordinations are Hoppe's effective ones.", "known_errors": ["Mean errors of r²SCAN+rVV10 against measurements at room temperature, with marks that were set beforehand: undoped wurtzites' stiffness, 5% on 15 values (mark 10%); undoped wurtzites' piezoelectric constants, 17% on 6 values (mark 20%); undoped wurtzites' static permittivity, 8% on 5 values (mark 15%); AlScN's stiffness, 5% on 14 values (mark 10%) and 8% on 6 changes with doping (mark 50%); AlScN's piezoelectric constants e, 10% on 11 values (mark 20%) and 22% on 2 changes with doping (mark 50%); AlScN's piezoelectric constants d, 13% on 7 values (mark 30%); d33 in wurtzite alloys other than AlScN, 57% on 4 values (mark 30%), which misses; their gain in d33, 37% on 6 changes with doping (mark 50%); AlN alloys' coupling, 36% on 7 values (mark 30%) and 65% on 2 changes with doping (mark 50%), which misses; AlN alloys' sound speed, 6% on 5 values (mark 7%) and 20% on 3 changes with doping (mark 50%); AlN alloys' static permittivity, 19% on 8 values (mark 20%); wurtzites' optical permittivity, 12% on 11 values (mark 10%) and 37% on 5 changes with doping (mark 50%), which misses.", "For AlN and its alloys alone, the sizes were off by these amounts: static permittivity −35 to +15% (9 values); constants e −13 to +24% (14 values); constants d −22 to +28% (9 values); coupling −4 to +94% (7 values); stiffness −16 to +14% (19 values); optical permittivity −6 to −3% (3 values).", "Most alloys' measured values are films' or resonators', and laboratories differ by up to about half, so that error may not all be the method's. Strained films, GaN's piezoelectric constants and hosts other than AlN, GaN and ZnO weren't checked against measurements.", "Against denser k-meshes, in three alloys, the semilocal permittivities, stiffnesses and e33 moved by 0.2% at most, and the shears' e by under 2%.", "In 8 polar cells VASP, along our DFT code's patterns of shifts, differed on average by 12.6% in the ions' part of ε33, 1.2% in e33 and 0.3% in C33.", "In 12 nitride alloys, the standard deviation between two or three quasi-random arrangements was 0 to 8% in e33, 1 to 12% in d33f and 0 to 5% in ε33."], "phases": {"wurtzite": {"static_permittivity_33": {"r²SCAN+rVV10": 9.32, "r²SCAN": 9.35, "PBEsol": 9.94, "LDA": 9.67, "HSE06": 9.29}, "static_permittivity_11": {"r²SCAN+rVV10": 7.99, "r²SCAN": 8.01, "PBEsol": 8.45, "LDA": 8.24, "HSE06": 7.92}, "optical_permittivity_33": {"r²SCAN+rVV10": 4.42, "r²SCAN": 4.4, "PBEsol": 4.81, "LDA": 4.7, "HSE06": 4.34}, "optical_permittivity_11": {"r²SCAN+rVV10": 4.23, "r²SCAN": 4.22, "PBEsol": 4.58, "LDA": 4.49, "HSE06": 4.17}, "e33_C_per_m2": {"r²SCAN+rVV10": 1.47, "r²SCAN": 1.42, "PBEsol": 1.56, "LDA": 1.62, "HSE06": 1.5}, "e31_C_per_m2": {"r²SCAN+rVV10": -0.57, "r²SCAN": -0.55, "PBEsol": -0.62, "LDA": -0.65, "HSE06": -0.58}, "e15_C_per_m2": {"r²SCAN+rVV10": -0.27, "r²SCAN": -0.26, "PBEsol": -0.31, "LDA": -0.33, "HSE06": -0.29}, "d33_pm_per_V": {"r²SCAN+rVV10": 4.8, "r²SCAN": 4.7, "PBEsol": 5.7, "LDA": 5.7, "HSE06": 5.0}, "d31_pm_per_V": {"r²SCAN+rVV10": -2.0, "r²SCAN": -1.9, "PBEsol": -2.4, "LDA": -2.4, "HSE06": -2.1}, "d15_pm_per_V": {"r²SCAN+rVV10": -2.2, "r²SCAN": -2.0, "PBEsol": -2.8, "LDA": -2.8, "HSE06": -2.3}, "d33f_pm_per_V": {"r²SCAN+rVV10": 3.74, "r²SCAN": 3.63, "PBEsol": 4.3, "LDA": 4.27, "HSE06": 3.85}, "e31f_C_per_m2": {"r²SCAN+rVV10": -0.98, "r²SCAN": -0.94, "PBEsol": -1.09, "LDA": -1.14, "HSE06": -1.01}, "thickness_coupling_kt2_percent": {"r²SCAN+rVV10": 6.2, "r²SCAN": 5.9, "PBEsol": 7.1, "LDA": 7.5, "HSE06": 6.6}, "C33_GPa": {"r²SCAN+rVV10": 392, "r²SCAN": 392, "PBEsol": 362, "LDA": 379, "HSE06": 390}, "C11_GPa": {"r²SCAN+rVV10": 415, "r²SCAN": 414, "PBEsol": 386, "LDA": 404, "HSE06": 415}, "C12_GPa": {"r²SCAN+rVV10": 142, "r²SCAN": 139, "PBEsol": 138, "LDA": 146, "HSE06": 143}, "C13_GPa": {"r²SCAN+rVV10": 110, "r²SCAN": 107, "PBEsol": 109, "LDA": 115, "HSE06": 112}, "C44_GPa": {"r²SCAN+rVV10": 125, "r²SCAN": 125, "PBEsol": 114, "LDA": 118, "HSE06": 125}, "sound_speed_along_c_km_per_s": {"r²SCAN+rVV10": 11.27, "r²SCAN": 11.26, "PBEsol": 10.92, "LDA": 11.07, "HSE06": 11.25}, "gap_eV": {"r²SCAN+rVV10": 4.92, "r²SCAN": 4.93, "PBEsol": 4.14, "LDA": 4.44, "HSE06": 5.66}, "lattice_constants_A": {"r²SCAN+rVV10": [3.082, 4.94], "r²SCAN": [3.086, 4.946], "PBEsol": [3.091, 4.949], "LDA": [3.067, 4.911], "HSE06": [3.083, 4.935]}, "what_explains_them_in_r²SCAN+rVV10": {"c_over_a": 1.603, "mean_u": 0.3814, "least_and_most_buckling_of_a_column_A": [0.56, 0.71], "volume_per_cation_site_A3": 20.32, "density_g_per_cm3": 3.294, "by_element": {"Al": {"coordination": 4.0, "bond_A": 1.886, "bader_charge_e": 2.5, "born_charge_11_33_e": [2.53, 2.69], "shift_against_N_pm_per_MV_per_cm": 0.21, "shift_against_N_pm_per_percent_of_strain": 0.94}, "B": {"coordination": 4.0, "bond_A": 1.666, "bader_charge_e": 2.19, "born_charge_11_33_e": [2.39, 2.33], "shift_against_N_pm_per_MV_per_cm": 0.2, "shift_against_N_pm_per_percent_of_strain": -0.15}, "N": {"coordination": 3.9, "bond_A": 1.87, "bader_charge_e": -2.49, "born_charge_11_33_e": [-2.52, -2.68]}}, "effective_polar_frequency_11_33_per_cm": [674, 625], "ions'_part_of_the_permittivity_33": {"linear": 4.9, "between fields of ±1 MV/cm": 4.9}, "with_the_ions_clamped": {"e33_C_per_m2": -0.44, "C33_GPa": 485}, "ions'_part_of_e33_C_per_m2": {"linear": 1.91, "between strains of ±0.5%": 1.91}}}}, "changes": {"from": "AlN, stress-free", "the wurtzite phase's static permittivity along c": {"r²SCAN+rVV10": 0.17, "r²SCAN": 0.18, "PBEsol": 0.15, "LDA": 0.14, "HSE06": 0.14, "methods_agree_on_the_sign": "yes"}, "the wurtzite phase's e33, in C/m²": {"r²SCAN+rVV10": -0.04, "r²SCAN": -0.04, "PBEsol": -0.03, "LDA": -0.02, "HSE06": -0.03, "methods_agree_on_the_sign": "yes"}, "the wurtzite phase's d33 with its plane clamped, in pm/V": {"r²SCAN+rVV10": -0.18, "r²SCAN": -0.18, "PBEsol": -0.18, "LDA": -0.16, "HSE06": -0.17, "methods_agree_on_the_sign": "yes"}, "the wurtzite phase's thickness coupling kt², in %": {"r²SCAN+rVV10": -0.6, "r²SCAN": -0.5, "PBEsol": -0.5, "LDA": -0.4, "HSE06": -0.5, "methods_agree_on_the_sign": "yes"}, "the wurtzite phase's C33, in GPa": {"r²SCAN+rVV10": 8, "r²SCAN": 8, "PBEsol": 8, "LDA": 8, "HSE06": 9, "methods_agree_on_the_sign": "yes"}}, "r²SCAN+rVV10_structure_of_the_wurtzite_phase": {"cell_A": [[9.247, 0.0, 0.0], [0.0, 10.678, 0.0], [0.0, 0.0, 9.879]], "fractional_positions": {"Al": "0.0004 0.9985 0.0000; 0.1680 0.2482 0.0001; 0.9982 0.1661 0.2497; 0.1674 0.4147 0.2504; 0.0033 0.0008 0.5000; 0.1681 0.2439 0.5003; 0.9993 0.1665 0.7509; 0.1667 0.4157 0.7503; 0.0004 0.5003 0.0004; 0.1672 0.7517 0.9998; 0.9969 0.6664 0.2503; 0.1709 0.9183 0.2544; 0.0022 0.5005 0.5003; 0.1712 0.7535 0.5004; 0.9994 0.6676 0.7499; 0.1685 0.9179 0.7438; 0.3342 0.9990 0.9982; 0.4994 0.2498 0.9999; 0.3352 0.1614 0.2538; 0.5007 0.4209 0.2506; 0.4986 0.2452 0.5004; 0.3338 0.1644 0.7443; 0.5013 0.4171 0.7498; 0.3335 0.5000 0.0000; 0.5038 0.7495 0.0036; 0.3375 0.6656 0.2500; 0.5002 0.9153 0.2543; 0.3332 0.4988 0.5010; 0.4974 0.7528 0.4943; 0.3347 0.6670 0.7503; 0.4985 0.9162 0.7432; 0.6654 0.9992 0.9995; 0.8326 0.2514 0.0004; 0.6665 0.1676 0.2503; 0.8318 0.4228 0.2508; 0.6625 0.0014 0.5006; 0.8333 0.2514 0.5002; 0.6669 0.1668 0.7506; 0.8320 0.4185 0.7497; 0.6662 0.5048 0.0046; 0.8291 0.7478 0.0043; 0.8288 0.9128 0.2505; 0.6648 0.5024 0.4939; 0.8316 0.7493 0.4943; 0.6662 0.6670 0.7482; 0.8329 0.9153 0.7496", "B": "0.3339 0.0000 0.5034; 0.6657 0.6679 0.2543", "N": "0.9991 0.9962 0.1928; 0.1687 0.2466 0.1924; 0.9987 0.1666 0.4403; 0.1682 0.4126 0.4417; 0.9990 0.0000 0.6907; 0.1662 0.2489 0.6909; 0.9992 0.1663 0.9425; 0.1668 0.4157 0.9415; 0.0015 0.5000 0.1913; 0.1673 0.7515 0.1923; 0.0030 0.6691 0.4409; 0.1851 0.9262 0.4481; 0.0005 0.5004 0.6916; 0.1674 0.7497 0.6911; 0.9989 0.6680 0.9428; 0.1679 0.9178 0.9362; 0.3361 0.9970 0.1874; 0.4994 0.2519 0.1923; 0.3339 0.1469 0.4478; 0.4981 0.4135 0.4409; 0.3339 0.9997 0.6703; 0.5005 0.2502 0.6910; 0.3341 0.1648 0.9369; 0.5019 0.4175 0.9425; 0.3326 0.4998 0.1905; 0.5181 0.7427 0.1990; 0.3330 0.6651 0.4401; 0.4820 0.9261 0.4473; 0.3334 0.4998 0.6922; 0.5008 0.7490 0.6856; 0.3350 0.6678 0.9429; 0.4993 0.9152 0.9369; 0.6650 0.0001 0.1918; 0.8317 0.2540 0.1915; 0.6673 0.1672 0.4408; 0.8338 0.4189 0.4411; 0.6669 0.0002 0.6910; 0.8332 0.2511 0.6918; 0.6666 0.1664 0.9417; 0.8314 0.4188 0.9423; 0.6657 0.5197 0.1989; 0.8148 0.7403 0.1983; 0.6642 0.6694 0.4207; 0.8325 0.9175 0.4410; 0.6661 0.5017 0.6862; 0.8321 0.7492 0.6865; 0.6661 0.6671 0.9374; 0.8329 0.9146 0.9425"}}, "run_times": ["one phase's search with PET-MAD, and its r²SCAN+rVV10 relaxations in our DFT code (96 atoms): 122 s on 4 vCPUs (AMD EPYC).", "one phase's search with PET-MAD, and its r²SCAN+rVV10 relaxations in our DFT code (96 atoms): 98 s on 8 vCPUs (AMD EPYC).", "r²SCAN+rVV10 relaxations and responses to fields and strains, for 1 phase, in our DFT code (96 atoms): 716 s on 8 vCPUs (AMD EPYC).", "the phases relaxed again in r²SCAN, in our DFT code, with steps from PET-MAD (96 atoms): 47 s on 4 vCPUs (AMD EPYC).", "r²SCAN relaxations and responses to fields and strains, for 1 phase, in our DFT code (96 atoms): 637 s on 8 vCPUs (AMD EPYC).", "the phases relaxed again in PBEsol, in our DFT code, with steps from PET-MAD (96 atoms): 32 s on 4 vCPUs (AMD EPYC).", "PBEsol relaxations and responses to fields and strains, for 1 phase, in our DFT code (96 atoms): 346 s on 8 vCPUs (AMD EPYC).", "the phases relaxed again in LDA, in our DFT code, with steps from PET-MAD (96 atoms): 31 s on 4 vCPUs (AMD EPYC).", "LDA relaxations and responses to fields and strains, for 1 phase, in our DFT code (96 atoms): 248 s on 8 vCPUs (AMD EPYC).", "HSE06 relaxations and responses to fields and strains, for 1 phase, in our DFT code (96 atoms): 108 s on one H200."]}